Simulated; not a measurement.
{"formula": "La3CoO7", "space_group": "Cmcm", "property": "Bader charges", "method": {"name": "r²SCAN+U (U = 2.3 eV on Co), with Bader's analysis of the density", "program": "our DFT code", "known_error": "In our tests on over 100 crystals, our DFT code's and VASP's mean charges of an element differed by 0.01 e in the median, and by about 0.3 e at most, in perchlorates, where our DFT code's match a calculation with all the electrons."}, "notes": ["Sites are numbered by element in the order of the structure's list, and are given only where an element's atoms differ by 0.05 e or more.", "A Bader charge is not an oxidation state: in a salt it's usually smaller, and in an alloy it also counts how the atoms share the space.", "Our own script averages the atoms' charges, and gives any maximum of the density on a bond between two like atoms of a non-metal or metalloid to those atoms.", "Electrons between the atoms, as in an electride, count as an atom's unless the density has a maximum there.", "The remaining notes are on the crystal's structure and ground state.", "r²SCAN+U can choose the wrong magnetic order, or give one to a crystal that really has none."], "caution": "The crystal's structure or ground state is in some doubt; see the notes after the results.", "values": {"mean_charges_e": {"La": 2.15, "Co": 1.74, "O": -1.17}, "charges_of_unlike_sites_e": {"O1": -1.0, "O2": -1.35, "O3": -1.12}, "mean_basin_volumes_Å3": {"La": 17.9, "Co": 6.8, "O": 13.2}}, "structure": {"cell": {"a": 11.29, "b": 7.21, "c": 7.522}, "sites": [["La", "4a", 0, 0, 0], ["La", "8g", 0.2112, 0.3393, 0.25], ["Co", "4b", 0, 0.5, 0], ["O", "4c", 0, 0.4184, 0.25], ["O", "8g", 0.1304, 0.039, 0.25], ["O", "16h", 0.1189, 0.3261, 0.5428]], "relaxed_in": "r²SCAN+U (U = 2.3 eV on Co)", "starting_structure": "a guess, made by putting other elements into another crystal's structure, and relaxing or resizing it with learned potentials"}, "ground_state": {"method": "r²SCAN+U", "program": "our DFT code", "energy_above_hull_meV_per_atom": 124, "magnetic_order": "ferromagnetic", "kind_of_order_is_decided_in_this_method": false}, "notes_on_the_results": {"notes": ["The remaining notes are on the crystal's structure and ground state.", "The magnetic order is undecided, since the lowest states are too close to rank with confidence.", "The crystal comes out as a metal with its U, which suits insulators: a U favours moments, and an order of charges or orbitals that would open a gap can be missed."]}, "run_times": {"this_property": ["Our DFT code, r²SCAN+U single point with Bader charges (22 atoms, 384 k-points, spin-polarised): 99 s on 16 vCPUs (AMD EPYC)."]}}